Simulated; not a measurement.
{"property": "core-level binding energies and their shifts (XPS)", "surface": "bare GaN(10-10)", "species": "H2O2 (hydrogen peroxide), after a reaction on the surface. It is split into HO2 (bonded to the surface's Ga) and H (bonded to the surface's N). Within the adsorbate 1 O–H bond opened.", "structure_from": "r²SCAN+rVV10 in our DFT code relaxed it, after a search with a learned potential. That search was for the whole adsorbate and met this product on the way, so other products may lie lower, and the barrier to it wasn't calculated. In that functional it lies at -2.97 eV from the clean slab and the free adsorbate.", "series": ["Core levels of the products of the adsorption of oxidants on bare GaN(10-10), changing the oxidant", "Core levels of the products of the adsorption of H2O2 on the bare nonpolar faces of hexagonal semiconductors, changing the compound"], "slab": "The slab was cut from the bulk crystal, with 4 bilayers and a bare, relaxed back. The lowest 2 are held. Here its cell has 48 Ga, 48 N, 2 O and 2 H in all, on 0.99 nm², which makes 1.01 of the added species per nm².", "definition": "A binding energy is the energy that takes one electron out of that atom's core shell, with the other electrons relaxed and the nuclei held, as in the main line of an X-ray photoelectron spectrum (XPS). It counts from the clean face's vacuum level, with the substrate's own lines held where they are on the clean face, as spectra are aligned in practice. A measured spectrum counts from the sample's Fermi level, and so lies several eV lower, so it's the distances between the lines here, the substrate's included, that compare with one. A shift is this line less the other, so that a positive one is a higher binding energy. Its initial-state part is the change in the depth of the shell's Kohn–Sham level without a hole, and its final-state part is the rest, which is negative where the hole is better screened. Satellites, multiplets and vibrations are left out.", "method": "Plane-wave PAW DFT in VASP 6.6.1, in r²SCAN, HSE06 and PBEsol, all on that one structure, with a cutoff of 450 eV, real-space projectors, Gaussian smearing of 0.05 eV, the Γ point, and the Coulomb kernel cut off across the vacuum. The PAW files are Ga_d, N_GW, O and H. Each energy is the difference of two self-consistent total energies, with and without the hole (ΔSCF). The hole is spherical and has no spin, and the rest of the core is frozen. The runs have no spin. The electron leaves the slab. Our own classical correction turns the thin slab, with a hole in every cell, into a thick solid with one hole. It treats the hole as a charge in a layered dielectric (after Komsa and Pasquarello, Phys. Rev. Lett. 110, 095505, 2013), whose permittivity is the slab's own answer to a field in r²SCAN. With a hole the bands' fillings are held, with few or no empty bands, so VASP's warnings of too few bands and of their order are expected. The energy is minimised until a step gains under 3 meV, or for at most 16 steps (twice, if those still gain over 30), in PBEsol from the ground state's orbitals, and then in each other functional from the last one's. That aims at the state which grows out of the ground state, though where the hole pulls an empty level down, electrons can drift into it. Charges are Bader's, from critic2, and count the hole's own. They're only a rough guide to a shift, since a hole makes its atom's basin swell, and the border between two atoms of one element moves easily. So a species' gain of Bader electrons overstates what the hole draws from the slab, most of all where its atom is bonded to the surface. A bond here is a distance within about 0.4 Å of the sum of two covalent radii.", "scale": "The calculation gives only differences, so each functional is made to match one measured line of each element, which no shift depends on: O 1s at 539.9 eV in H2O gas (as given by Ozaki et al., 2016); Ga 2p3/2 at 1116.4 eV from the Fermi level in gallium (as given by the X-Ray Data Booklet), with HSE06 made to match r²SCAN on GaMe3 gas instead; N 1s at 405.52 eV in NH3 gas (as given by Jana and Herbert, 2023). ", "known_errors": "Our lab check was on OH, water and small molecules on oxides, half of them on TiO₂. r²SCAN missed 14 measured shifts between two lines of one element in one sample by 0.30 eV on average, or 11% of their mean size (HSE06 by 0.31 eV and PBEsol by 0.29 eV), and by 1.1 at most, and had the right sign in 14 of the 14 of 0.2 eV or more. It missed 4 distances between lines of unlike elements by 0.34 eV on average, or 0.16% (HSE06 by 0.26 eV and PBEsol by 0.53 eV), and by 0.5 at most. That met our own marks. It had no case like this one, with such a species on this sort of substrate, so these values' errors may be larger. The scale of Ga is set in a metallic crystal, and carries over to other materials less well. On such scales r²SCAN's binding energies of gases were off from measurements by -0.1 to +0.1 eV for Sn, -1.2 to -0.3 eV for Ti, -1.1 to -0.3 eV for Cr, +0.3 to +0.4 eV for Fe and +0.2 to +0.9 eV for Co (at most 0.3%), and no other element was tested. A distance between such a line and another element's has that error too, and shifts between like compounds should be surer. On the molecules by which we chose the PAW files, r²SCAN's shifts differed on average from those of all-electron PySCF, whose whole core relaxes, by 0.03 eV for O (2%; 8 molecules; 0.05 eV in the final-state part alone), 0.04 eV for Ga (2%; 4 molecules; 0.29 eV in the final-state part alone) and 0.04 eV for N (1%; 8 molecules; 0.02 eV in the final-state part alone). In tests on a few insulators and semiconductors, a line moved by 0.03 eV on average and 0.16 at most with the holes twice as far apart, at the same coverage (21 holes, in PBEsol); by 0.03 eV on average and 0.10 at most with a thicker slab (9 holes, in PBEsol); by 0.01 eV on average and 0.08 at most with a finer k-mesh (15 holes, in PBEsol); by 0.03 eV on average and 0.13 at most with a cutoff of 600 eV and exact projectors (9 holes, in r²SCAN). Between our thin slabs of one compound, the distance of the substrate's own lines from each other varies by up to about 0.4 eV (0.7 in SrTiO₃). No shift of a surface species from a free molecule was checked against measurements, and such a one also has the error of the face's vacuum level. The lines are for this coverage, and include the field of the species in the other cells. In three PBEsol tests outside metals, a quarter of the coverage moved a line by 0.14 to 0.37 eV, or 14 to 27% of the species' change to the vacuum level. A line also depends on its structure: bonds 0.02 Å shorter moved one molecule's Hf 4f by 0.22 eV.", "substrate": {"about": "Its own lines are of a hole on one atom near the clean slab's middle, which is only 5 Å under its outermost atoms, moved by their initial-state shifts to the mean of that element's atoms there.", "binding_energy_eV": {"Ga 2p3/2": {"r²SCAN": 1121.56, "HSE06": 1121.52, "PBEsol": 1121.49}, "N 1s": {"r²SCAN": 401.79, "HSE06": 401.79, "PBEsol": 402.08}}, "electronic_permittivity_in_the_slab's_middle_in_r²SCAN": 5.9, "change_of_the_vacuum_level_from_the_clean_face's_in_r²SCAN_eV": 0.13}, "lines": [{"line": "O 1s", "atom": "O1", "which_is": "O in HO2, bonded to H and O, and to Ga of the surface", "atoms_like_it_with_itself": 1, "bond_lengths_ang": {"H": [0.98], "O": [1.47], "surface Ga": [2.1]}, "hydrogen_bonds": ["donated to N, 2.29 Å from the H"], "height_over_the_clean_face's_outermost_heavy_atom_ang": 1.6, "doubt": "Its energy was slow to settle, probably as electrons drifted into a level that the hole pulls down. So every functional's value may include some or all of that transfer, and a measured line may be split, or lie higher. ", "binding_energy_eV": {"r²SCAN": 538.65, "HSE06": 538.71, "PBEsol": 538.74}, "shifts": [{"from": "free H2O2's O bonded to H and O", "eV": {"r²SCAN": -2.23, "HSE06": -2.19, "PBEsol": -2.23}, "initial-state_part_in_r²SCAN_eV": 1.04, "final-state_part_in_r²SCAN_eV": -3.27}], "in_r²SCAN": {"bader_charge_without_and_with_the_hole_e": [-0.75, -0.53], "species'_gain_of_bader_electrons_with_the_hole": 0.44, "correction_for_the_hole's_images_already_included_eV": 3.12}}, {"line": "O 1s", "atom": "O2", "which_is": "O in HO2, bonded to O, and to Ga of the surface", "atoms_like_it_with_itself": 1, "bond_lengths_ang": {"O": [1.47], "surface Ga": [1.91]}, "height_over_the_clean_face's_outermost_heavy_atom_ang": 1.7, "doubt": "Its energy was slow to settle, probably as electrons drifted into a level that the hole pulls down. So every functional's value may include some or all of that transfer, and a measured line may be split, or lie higher. ", "binding_energy_eV": {"r²SCAN": 536.67, "HSE06": 536.9, "PBEsol": 536.82}, "shifts": [{"from": "free H2O2's O bonded to H and O", "eV": {"r²SCAN": -4.21, "HSE06": -4.0, "PBEsol": -4.15}, "initial-state_part_in_r²SCAN_eV": -0.6, "final-state_part_in_r²SCAN_eV": -3.61}], "in_r²SCAN": {"bader_charge_without_and_with_the_hole_e": [-0.57, -0.32], "species'_gain_of_bader_electrons_with_the_hole": 0.57, "correction_for_the_hole's_images_already_included_eV": 3.09}}, {"line": "Ga 2p3/2", "atom": "Ga3", "which_is": "surface Ga bonded to 3 N, and to O of the species", "atoms_like_it_with_itself": 2, "bond_lengths_ang": {"N": [1.84, 1.92, 1.94], "species O": [2.1]}, "height_over_the_clean_face's_outermost_heavy_atom_ang": -0.1, "binding_energy_eV": {"r²SCAN": 1121.96, "HSE06": 1121.96, "PBEsol": 1121.85}, "shifts": [{"from": "the substrate's own line", "eV": {"r²SCAN": 0.39, "HSE06": 0.45, "PBEsol": 0.36}, "initial-state_part_in_r²SCAN_eV": 0.18, "final-state_part_in_r²SCAN_eV": 0.21}], "in_r²SCAN": {"bader_charge_without_and_with_the_hole_e": [1.63, 1.93], "range_of_the_like_atoms'_initial-state_shifts_from_this_one_eV": [0.0, 0.07], "correction_for_the_hole's_images_already_included_eV": 3.01}}, {"line": "N 1s", "atom": "N4", "which_is": "surface N bonded to H and 3 Ga", "atoms_like_it_with_itself": 1, "bond_lengths_ang": {"H": [1.02], "Ga": [1.94, 1.95, 1.96]}, "height_over_the_clean_face's_outermost_heavy_atom_ang": 0.0, "binding_energy_eV": {"r²SCAN": 402.74, "HSE06": 402.74, "PBEsol": 402.91}, "shifts": [{"from": "the substrate's own line", "eV": {"r²SCAN": 0.95, "HSE06": 0.95, "PBEsol": 0.83}, "initial-state_part_in_r²SCAN_eV": 0.23, "final-state_part_in_r²SCAN_eV": 0.72}], "in_r²SCAN": {"bader_charge_without_and_with_the_hole_e": [-1.5, -1.31], "correction_for_the_hole's_images_already_included_eV": 3.03}}], "agreement_of_the_functionals": {"shifts_whose_sign_they_agree_on": 4, "shifts_whose_sign_they_disagree_on": 0, "their_mean_span": "0.12 eV, or 6% of the shifts' mean size"}, "clean_face's_top_atoms'_binding_energies_in_r²SCAN_eV": ["N bonded to 3 Ga, 0.0 Å deep: 400.98", "Ga bonded to 3 N, 0.3 Å deep: 1122.21", "Ga bonded to 4 N, 0.8 Å deep: 1121.22", "N bonded to 4 Ga, 0.9 Å deep: 402.21"], "structure": {"about": "In Å, with z along the outward normal. The atoms with lines are numbered, and the rest of the species and the slab's nearest atoms follow.", "cell_ang": [[10.845, 0.0, 0.0], [-4.937, 9.095, 0.0], [0.0, 0.0, 21.0]], "atoms": ["O1 0.00 0.00 0.00", "O2 1.10 0.97 0.09", "Ga3 -1.14 0.33 -1.73", "N4 0.72 3.41 -1.67", "H 0.45 -0.87 -0.11", "H 0.55 3.63 -0.69", "N -2.06 1.92 -1.62", "Ga 1.56 1.64 -1.64", "N 0.54 0.39 -2.66", "Ga 1.84 4.76 -2.48", "N -2.21 -1.11 -2.48", "Ga -1.03 3.19 -2.51", "N 6.31 6.51 -1.61", "Ga 7.38 7.79 -2.53", "Ga -3.75 1.71 -2.42", "N 3.30 1.90 -2.47", "Ga 0.24 0.98 -4.44", "Ga -2.54 -0.52 -4.38", "N 2.10 4.19 -4.36", "N -0.68 2.70 -4.39", "N 9.06 7.99 -1.68", "N 8.93 4.93 -2.53", "N 11.73 6.45 -2.52", "N 3.50 4.95 -1.62", "Ga 4.60 6.27 -2.41", "Ga -4.01 -1.16 -1.88", "Ga 9.93 6.43 -1.93"]}, "run_times": ["the ground state of a slab in VASP, in PBEsol and then r²SCAN and then HSE06, with its answer to a field (100 atoms): 1,525 s on 16 vCPUs (Intel Xeon).", "a core hole of a slab in VASP, in PBEsol and then r²SCAN and then HSE06, 4 runs (100 atoms): 823 to 1,920 s each on 16 vCPUs (AMD EPYC, Intel Xeon)."]}